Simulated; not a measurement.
{"material": "amorphous SiO₂/largely crystalline HfO₂ with an oxide layer of 75% B and 25% Ga", "family": "dipole layers between amorphous silica and largely crystalline hafnia", "design": {"dopant": "B", "codopant": "Ga", "share": 25}, "added_cations_1e14_per_cm2": {"B": 5.44, "Ga": 1.81}, "method": "Learned potentials made this structure. NEP89 quenched the two films, and PET-MAD relaxed them, and then, with every mass set to 25 u, melted the middle of the stack at 5000 K, held it at 3200 K for 4.5 ps, cooled it to 1400 K in 9 ps and then to 100 K, and relaxed it. r²SCAN at 500 eV (PAW, Γ point, dipole correction) then relaxed it for up to 12 steps, towards 0.12 eV/Å. Atoms tagged 0 stayed where the potentials put them, and those tagged 2 moved as one body. The undoped stacks' and crystalline oxides' values were calculated beforehand in the DFT code, with the same PAW files. A threshold shift is the vacuum step of a blank, which is the same stack with a layer of HfO₂, less this stack's.", "check_against_measurements": "This method missed its check: for six elements, differences between mean shifts were 0.32 V off, where 0.25 was allowed and predicting no change gives 0.44. That supports a large change's direction, and not its size. The other quantities are unchecked. No measured shift was compared for B. No measured shift was compared for Ga.", "limits": "There is no silicon channel, gate metal or fixed charge, and the layer was put at the interface by hand. The potentials have no explicit long-range electrostatics. PET-MAD's energies favour large dipoles more than r²SCAN's do, so it probably exaggerates differences between layers. The slab's free faces can set its gap. The melt's height is fixed by an assumed volume for each oxide, which the added thickness mostly repeats.", "note": "This is one small glass. Its step scatters from glass to glass by 0.6 to 1.2 V, depending on the layer, so only the mean of many is a prediction. A state's shares are as the DFT code divides it among the atoms, and another division would give other shares.", "zero_of_the_shifts": "The blank only adds HfO₂ to HfO₂, which should shift nothing, yet its vacuum step lies 0.26 ± 0.05 V from that of the stack with no layer, for an unknown cause. So the zero of these shifts is unsure by about that much, and those from the blank were mostly more negative than the measured ones.", "threshold_shift_of_all_cells_V": {"mean": 0.026, "standard_error": 0.08, "cells": 128, "mean_from_the_stack_with_no_layer": 0.29}, "r2SCAN": {"vacuum_step_hafnia_less_silica_eV": -0.963, "slab_gap_eV": 4.091, "highest_filled_state_shares": {"O": 0.95, "Si": 0.0, "Hf": 0.05, "Ga": 0.0, "B": 0.0}, "lowest_empty_state_shares": {"O": 0.45, "Si": 0.01, "Hf": 0.37, "Ga": 0.16, "B": 0.01}, "threshold_shift_V": 0.079, "largest_force_left_eV_per_angstrom": 0.091, "dopants": {"B": {"effective_coordination_number": 2.97, "oxygen_bond_angstrom": 1.376, "share_of_its_oxygens_on_Si": 0.07, "share_of_its_oxygens_on_Hf": 0.73}, "Ga": {"effective_coordination_number": 3.86, "oxygen_bond_angstrom": 1.857, "share_of_its_oxygens_on_Si": 0.12, "share_of_its_oxygens_on_Hf": 0.88}}, "Si_O_Si_bridges": 47, "oxygens_on_one_Si": 2, "O_O_bonds": 0}, "structure_from_the_learned_potentials": {"cell_angstrom": [10.5, 10.5, 29.0], "elements": "O Si O O O O Si O O O Si O O Si O O Si Si Si O O Si O O O Si Si O Si O O O Si O O Si Si O O Si O Si O Si O O O O Si Si O O Si O O Si O O Si O O O O O O O Si O O O Si O O O Hf O O O O O Hf O O Hf O O Hf O O O Hf O O O Hf O O O Hf O Hf O O O O O O O O O O O Hf O O Hf Hf Hf O O Hf O O Hf Hf Hf Hf Hf Hf Hf O O O Hf Hf Hf O O O O O O Hf O O O O O Ga O O O O B O B B B O B Ga O B O", "tags": "01001000101100110111010010110011010010011000100000010010000101110110111111221222111211221221211221211122211212222211212222212122211111112111121211111111111111111111", "positions_angstrom": [[7.891, 5.193, 6.575], [9.313, 1.96, 10.828], [6.822, 0.282, 8.305], [1.609, 0.13, 8.256], [1.954, 1.588, 10.506], [0.536, 1.276, 6.134], [8.693, 3.921, 7.239], [8.406, 7.182, 8.276], [3.67, 8.941, 12.282], [0.491, 7.145, 8.169], [8.796, 4.762, 10.323], [7.849, 1.762, 10.123], [2.058, 3.404, 5.625], [9.74, 7.282, 9.215], [9.768, 6.051, 10.29], [7.128, 9.004, 10.151], [4.563, 2.6, 8.514], [2.504, 7.955, 11.714], [3.383, 5.113, 11.731], [7.296, 5.17, 10.764], [5.439, 8.671, 8.008], [10.003, 8.406, 11.881], [3.94, 5.146, 5.486], [1.858, 6.798, 5.896], [3.15, 5.229, 10.123], [4.308, 0.776, 6.185], [6.08, 6.127, 11.211], [1.099, 8.7, 12.076], [6.03, 9.64, 9.159], [7.02, 7.79, 6.102], [6.08, 9.941, 12.425], [3.932, 1.099, 12.167], [7.302, 1.797, 8.571], [9.878, 8.501, 10.244], [4.41, 7.724, 5.741], [0.564, 7.515, 6.572], [7.159, 8.908, 11.767], [9.622, 7.086, 5.944], [4.414, 2.258, 5.436], [3.214, 2.246, 11.262], [9.72, 1.142, 12.146], [1.221, 1.483, 9.058], [6.127, 2.892, 8.612], [3.434, 6.524, 6.222], [4.973, 5.301, 12.078], [3.928, 3.719, 7.559], [5.436, 10.142, 5.828], [4.317, 1.161, 7.777], [8.194, 6.815, 6.696], [3.628, 3.622, 5.97], [8.135, 2.38, 7.287], [9.798, 7.142, 12.887], [0.884, 2.815, 6.554], [3.536, 6.479, 7.832], [10.186, 1.502, 9.524], [1.424, 10.497, 6.634], [8.848, 4.271, 8.8], [2.868, 0.084, 5.897], [5.616, 8.594, 6.392], [9.411, 3.56, 11.213], [0.703, 9.109, 6.315], [6.701, 7.37, 12.076], [2.912, 3.602, 12.14], [4.826, 10.148, 10.142], [10.112, 3.799, 6.466], [4.16, 2.676, 10.048], [3.693, 6.59, 9.416], [1.507, 2.741, 8.071], [5.255, 6.718, 9.92], [8.647, 9.246, 12.31], [4.6, 10.176, 11.764], [2.802, 7.784, 10.109], [0.364, 0.234, 15.306], [6.73, 5.918, 19.889], [10.142, 0.545, 22.034], [8.394, 9.928, 21.747], [4.375, 9.973, 15.579], [6.642, 9.606, 23.559], [8.393, 7.205, 21.555], [8.39, 1.955, 21.548], [6.925, 4.694, 18.079], [6.354, 3.052, 19.102], [2.711, 4.191, 16.179], [4.891, 8.459, 23.136], [1.074, 3.586, 18.553], [7.476, 8.999, 16.538], [1.391, 8.461, 23.14], [1.39, 4.682, 21.75], [8.379, 6.187, 17.862], [4.891, 9.93, 21.745], [8.391, 3.206, 23.134], [3.085, 0.656, 19.821], [8.392, 4.68, 21.748], [5.192, 0.618, 17.515], [8.232, 1.979, 19.458], [3.142, 1.914, 23.503], [3.146, 7.165, 23.512], [3.545, 2.612, 17.579], [6.641, 5.794, 22.039], [4.856, 8.348, 17.879], [10.239, 5.105, 18.12], [6.141, 7.453, 15.308], [4.889, 4.681, 21.748], [6.638, 7.166, 23.507], [6.64, 1.914, 23.502], [3.254, 3.261, 19.891], [8.126, 0.74, 17.826], [4.888, 7.206, 21.552], [3.337, 6.052, 19.887], [4.889, 1.955, 21.548], [10.138, 1.913, 23.506], [1.391, 9.93, 21.747], [3.141, 0.545, 22.033], [1.388, 7.208, 21.557], [8.822, 3.686, 18.698], [8.546, 7.401, 19.45], [8.393, 8.458, 23.138], [1.441, 1.826, 19.415], [3.14, 9.607, 23.56], [1.388, 1.958, 21.55], [4.89, 3.206, 23.134], [10.143, 9.605, 23.563], [10.139, 7.163, 23.516], [8.726, 4.073, 14.89], [10.141, 5.796, 22.042], [6.562, 9.807, 18.254], [1.39, 3.208, 23.136], [6.643, 0.543, 22.032], [3.14, 5.796, 22.04], [4.372, 8.042, 15.959], [10.04, 6.082, 19.875], [10.095, 1.145, 19.896], [7.42, 4.047, 16.345], [4.651, 1.907, 19.326], [5.051, 6.991, 19.433], [9.388, 10.131, 16.798], [6.64, 4.354, 23.561], [6.516, 0.653, 19.861], [1.58, 5.988, 17.791], [6.722, 8.412, 19.611], [2.794, 7.022, 15.46], [10.14, 4.353, 23.564], [3.012, 4.656, 18.436], [3.139, 4.354, 23.563], [2.606, 6.43, 12.363], [10.319, 5.233, 15.993], [8.493, 7.804, 14.796], [8.276, 5.628, 13.795], [9.747, 1.325, 13.945], [7.602, 2.506, 14.117], [10.26, 2.883, 14.641], [9.378, 8.857, 18.347], [6.039, 1.167, 15.35], [1.125, 0.999, 16.193], [2.115, 1.845, 15.802], [2.781, 2.849, 16.456], [8.818, 6.848, 13.804], [7.289, 1.411, 14.838], [8.373, 0.524, 15.051], [5.173, 0.446, 16.105], [1.617, 5.718, 15.902], [4.966, 5.474, 17.961], [7.349, 8.028, 15.526], [0.709, 0.804, 17.508]]}, "structure_after_r2SCAN": {"cell_angstrom": [10.5, 10.5, 29.0], "elements": "O Si O O O O Si O O O Si O O Si O O Si Si Si O O Si O O O Si Si O Si O O O Si O O Si Si O O Si O Si O Si O O O O Si Si O O Si O O Si O O Si O O O O O O O Si O O O Si O O O Hf O O O O O Hf O O Hf O O Hf O O O Hf O O O Hf O O O Hf O Hf O O O O O O O O O O O Hf O O Hf Hf Hf O O Hf O O Hf Hf Hf Hf Hf Hf Hf O O O Hf Hf Hf O O O O O O Hf O O O O O Ga O O O O B O B B B O B Ga O B O", "tags": "01001000101100110111010010110011010010011000100000010010000101110110111111221222111211221221211221211122211212222211212222212122211111112111121211111111111111111111", "positions_angstrom": [[7.891, 5.193, 6.575], [9.304, 1.953, 10.77], [6.822, 0.282, 8.305], [1.609, 0.13, 8.256], [1.927, 1.581, 10.515], [0.536, 1.276, 6.134], [8.693, 3.921, 7.239], [8.406, 7.182, 8.276], [3.676, 8.878, 12.267], [0.491, 7.145, 8.169], [8.787, 4.76, 10.319], [7.83, 1.764, 10.115], [2.058, 3.404, 5.625], [9.74, 7.282, 9.215], [9.762, 6.046, 10.286], [7.144, 9.019, 10.144], [4.563, 2.6, 8.514], [2.495, 7.907, 11.698], [3.396, 5.074, 11.712], [7.272, 5.157, 10.706], [5.439, 8.671, 8.008], [10.002, 8.352, 11.881], [3.94, 5.146, 5.486], [1.858, 6.798, 5.896], [3.164, 5.194, 10.105], [4.308, 0.776, 6.185], [6.076, 6.114, 11.191], [1.096, 8.638, 12.084], [6.03, 9.64, 9.159], [7.02, 7.79, 6.102], [6.077, 9.914, 12.42], [3.912, 1.05, 12.162], [7.302, 1.797, 8.571], [9.875, 8.497, 10.247], [4.41, 7.724, 5.741], [0.564, 7.515, 6.572], [7.164, 8.896, 11.754], [9.622, 7.086, 5.944], [4.414, 2.258, 5.436], [3.207, 2.209, 11.265], [9.744, 1.052, 12.005], [1.221, 1.483, 9.058], [6.127, 2.892, 8.612], [3.434, 6.524, 6.222], [4.982, 5.278, 12.064], [3.928, 3.719, 7.559], [5.436, 10.142, 5.828], [4.317, 1.161, 7.777], [8.194, 6.815, 6.696], [3.628, 3.622, 5.97], [8.135, 2.38, 7.287], [9.787, 7.065, 12.85], [0.884, 2.815, 6.554], [3.536, 6.479, 7.832], [10.167, 1.548, 9.448], [1.424, 10.497, 6.634], [8.848, 4.271, 8.8], [2.868, 0.084, 5.897], [5.616, 8.594, 6.392], [9.382, 3.544, 11.216], [0.703, 9.109, 6.315], [6.704, 7.36, 12.038], [2.922, 3.571, 12.138], [4.817, 10.114, 10.144], [10.112, 3.799, 6.466], [4.152, 2.635, 10.048], [3.682, 6.57, 9.412], [1.507, 2.741, 8.071], [5.236, 6.722, 9.92], [8.653, 9.2, 12.325], [4.591, 10.132, 11.765], [2.77, 7.752, 10.094], [0.132, -0.076, 14.996], [6.406, 5.642, 19.511], [9.821, 0.265, 21.66], [8.073, 9.649, 21.374], [4.179, 9.728, 15.198], [6.321, 9.327, 23.185], [8.072, 6.925, 21.181], [8.068, 1.676, 21.174], [6.602, 4.427, 17.695], [6.048, 2.786, 18.727], [2.37, 3.946, 15.793], [4.57, 8.18, 22.762], [0.763, 3.306, 18.16], [7.145, 8.773, 16.238], [1.07, 8.181, 22.766], [1.069, 4.403, 21.376], [8.045, 5.921, 17.491], [4.57, 9.65, 21.371], [8.07, 2.927, 22.76], [2.78, 0.394, 19.436], [8.071, 4.4, 21.374], [4.889, 0.387, 17.154], [7.918, 1.714, 19.089], [2.821, 1.634, 23.13], [2.825, 6.886, 23.138], [3.335, 2.425, 17.179], [6.32, 5.514, 21.665], [4.541, 8.11, 17.512], [9.917, 4.821, 17.739], [5.913, 7.155, 15.008], [4.568, 4.402, 21.375], [6.317, 6.886, 23.133], [6.319, 1.635, 23.128], [2.92, 2.991, 19.507], [7.844, 0.435, 17.509], [4.566, 6.927, 21.178], [3.032, 5.775, 19.516], [4.568, 1.676, 21.174], [9.817, 1.633, 23.133], [1.07, 9.651, 21.373], [2.82, 0.265, 21.659], [1.067, 6.929, 21.184], [8.498, 3.408, 18.296], [8.228, 7.108, 19.083], [8.072, 8.179, 22.764], [1.125, 1.554, 19.053], [2.819, 9.327, 23.186], [1.067, 1.678, 21.176], [4.569, 2.927, 22.76], [9.822, 9.326, 23.189], [9.818, 6.884, 23.142], [8.421, 3.838, 14.525], [9.82, 5.517, 21.668], [6.223, 9.558, 17.922], [1.068, 2.929, 22.762], [6.322, 0.264, 21.658], [2.819, 5.517, 21.667], [4.124, 7.803, 15.588], [9.714, 5.784, 19.498], [9.777, 0.882, 19.535], [7.095, 3.829, 15.938], [4.337, 1.661, 18.948], [4.733, 6.726, 19.058], [9.097, 9.82, 16.476], [6.319, 4.075, 23.188], [6.198, 0.392, 19.505], [1.261, 5.731, 17.453], [6.41, 8.137, 19.244], [2.509, 6.81, 15.185], [9.819, 4.074, 23.19], [2.692, 4.402, 18.061], [2.818, 4.075, 23.19], [2.606, 6.384, 12.333], [9.996, 5.062, 15.633], [8.304, 7.582, 14.642], [8.172, 5.48, 13.458], [9.558, 1.065, 13.787], [7.347, 2.262, 13.723], [9.935, 2.603, 14.624], [9.111, 8.542, 17.988], [5.774, 0.992, 15.019], [0.877, 0.718, 15.882], [1.876, 1.553, 15.485], [2.514, 2.614, 16.086], [8.719, 6.683, 13.635], [7.02, 1.192, 14.487], [8.089, 0.306, 14.765], [4.919, 0.233, 15.748], [1.303, 5.507, 15.571], [4.654, 5.235, 17.572], [7.091, 7.764, 15.273], [0.446, 0.528, 17.184]]}, "run_times": ["melt and quench of 2 cells with the learned potential PET-MAD, 64 runs (164 atoms): 2,203 to 5,410 s each on 4 vCPUs (AMD EPYC, Intel Xeon).", "r²SCAN relaxation, 128 runs (164 atoms): 99 to 746 s each on 16 vCPUs (AMD EPYC, Intel Xeon).", "HSE06 single point, 4 runs (164 atoms): 382 to 985 s each on 16 vCPUs (AMD EPYC, Intel Xeon)."]}